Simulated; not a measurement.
{"material": "amorphous In₇₆Ge₂₄ oxide", "family": "amorphous oxide semiconductors", "design": {"base": "In", "second": "Ge", "second_percent": 24, "third": null, "third_percent": 0, "fourth": null, "fourth_percent": 0}, "nominal_atomic_percent": {"Ge": 9.16, "In": 29.01, "O": 61.83}, "method": "One cell of this glass, which learned potentials quenched from the melt and DFT then relaxed. One cell's values scatter about the glass's. Springs kept the hot anions from pairing. So fast a quench leaves more disorder than a real glass has, and the composition may really crystallise or unmix. VASP then calculated the cells in r²SCAN+rVV10 at one k-point, without spin. A cell counts as relaxed if no force is over 0.15 eV/Å. A learned potential proposes how the ions follow a strain or a field, and directions in which it slides are pinned. That can leave one cell's modulus a fifth too high. The moduli are Voigt's averages, an upper bound. Neighbours are counted within 1.32 times the cation's usual distance to its three nearest anions, and their means are over the cations. The mean bond length averages each kind of bond's median. The formation energy is from the elements' crystals and molecules, whose runs had their own cutoff and k-meshes, with no correction. The electrons' responses are plain r²SCAN's. The spectrum is of independent electrons on a finer mesh, with the empty bands raised by HSE06's shift. Tauc's line is fitted where α is 30,000 to 200,000 per cm, and no gap is given where it ends well below the cells' lowest transitions. The index is at 633 nm, from ε∞ in a finite field, with that spectrum's dispersion.", "check_against_measurements": {"summary": "Against measurements on dense films and bulk glasses of oxides and oxynitrides, this method's mean error, and its root-mean-square error in a change, were: density 1% low and 5% (45 cases); Young's modulus 18% low and 21% (29 cases); index 1% high and 3% (34 cases); dielectric constant κ 3% low and 37% (76 cases); Tauc gap 13% low and 23% (31 cases, and 1 with no value). Over amorphous materials of all sorts, they were 1% high and 2% for 50 bond lengths, and 1% high and 13% for 53 coordination numbers. No formation energy or thermal conductivity was compared.", "properties": {"density": {"bar": "met", "least_change_taken_as_resolved": "12%"}, "Young's modulus": {"bar": "missed, with an error in a change of 21% (23% among films), against a bar of 11% and 64% for predicting no change", "least_change_taken_as_resolved": "26%"}, "refractive index": {"bar": "missed, with an error in a change of 4.1% among films, against a bar of 3.5% and 19% for predicting no change", "least_change_taken_as_resolved": "7%"}, "dielectric constant κ": {"bar": "missed, with an error in a change of 37% (45% among films), against a bar of 15% and 90% for predicting no change", "least_change_taken_as_resolved": "57%"}, "mean bond length": {"bar": "missed, with an error in a change of 2.7% among films, against a bar of 2% and 22% for predicting no change", "least_change_taken_as_resolved": "4%"}, "mean coordination number": {"bar": "missed, with an error in a change of 13% (15% among films), against a bar of 10% and 69% for predicting no change", "least_change_taken_as_resolved": "17%"}}}, "atoms_in_the_cell": {"Ge": 9, "In": 30, "O": 63}, "density_g_per_cm3": 6.192, "youngs_modulus_gpa": 94.109, "mean_coordination": 5.359, "mean_bond_length_angstrom": 2.086, "formation_energy_ev_per_atom": -1.77, "bulk_modulus_gpa": 110.004, "shear_modulus_gpa": 34.665, "failures": [], "structure_from_the_learned_potential": {"cubic_cell_side_angstrom": 11.138, "positions_angstrom": {"Ge": [[2.774, 3.639, 3.748], [9.284, 5.253, 3.95], [7.233, 0.611, 3.882], [4.629, 7.119, 4.415], [2.27, 6.441, 2.017], [0.446, 0.52, 1.808], [1.658, 6.185, 8.48], [4.523, 1.386, 9.908], [4.142, 9.793, 6.565]], "In": [[4.034, 1.095, 2.277], [2.145, 9.275, 3.518], [4.183, 4.937, 7.161], [10.386, 10.073, 10.008], [1.016, 2.987, 8.806], [3.522, 3.763, 11.134], [1.295, 6.098, 5.054], [5.628, 9.165, 1.739], [4.753, 6.786, 10.37], [0.639, 8.842, 6.583], [6.611, 7.281, 7.37], [8.406, 7.236, 1.009], [6.405, 1.558, 7.091], [1.709, 0.02, 8.541], [3.369, 2.028, 5.999], [7.88, 8.412, 4.058], [9.107, 4.056, 6.729], [0.109, 1.287, 5.187], [5.745, 5.329, 1.759], [8.3, 10.854, 1.026], [7.256, 4.479, 9.609], [9.233, 7.067, 9.066], [6.376, 9.937, 9.587], [0.755, 7.497, 10.866], [6.139, 3.726, 4.46], [8.581, 2.975, 1.601], [0.611, 3.882, 1.449], [8.996, 1.727, 9.082], [2.847, 9.861, 0.215], [8.91, 10.001, 6.676]], "O": [[4.999, 6.618, 6.061], [6.96, 1.87, 5.044], [1.74, 1.708, 7.253], [0.783, 11.044, 3.463], [8.138, 0.49, 7.53], [8.055, 8.165, 6.091], [10.88, 10.693, 6.251], [5.344, 9.148, 7.644], [0.088, 6.269, 9.204], [5.08, 3.222, 6.432], [7.915, 9.049, 2.031], [2.447, 9.862, 7.13], [11.13, 0.871, 9.333], [4.306, 2.592, 3.897], [0.787, 5.956, 1.109], [0.766, 8.144, 4.627], [3.618, 5.779, 1.093], [1.265, 9.42, 9.989], [3.843, 2.817, 9.179], [4.598, 0.37, 6.353], [8.187, 5.733, 7.853], [4.636, 1.92, 0.451], [6.854, 3.763, 2.454], [5.859, 8.037, 3.572], [8.529, 10.954, 10.085], [2.247, 4.622, 7.999], [5.462, 4.694, 10.882], [6.297, 10.631, 0.423], [10.451, 10.571, 1.025], [9.83, 2.661, 5.345], [10.783, 2.085, 1.722], [9.837, 4.365, 2.531], [2.642, 6.837, 9.769], [10.207, 3.37, 8.386], [1.899, 8.183, 1.492], [7.375, 8.197, 9.138], [3.023, 7.154, 3.556], [9.887, 8.144, 10.887], [1.629, 5.04, 3.194], [10.444, 5.509, 5.253], [10.196, 8.843, 8.073], [8.494, 5.776, 10.706], [8.767, 6.742, 3.111], [1.868, 2.261, 4.503], [2.872, 4.595, 5.343], [5.772, 0.067, 3.122], [1.492, 3.649, 10.69], [8.214, 2.815, 10.742], [4.58, 8.795, 10.826], [8.111, 10.443, 4.658], [5.01, 5.428, 3.717], [2.693, 3.135, 2.002], [8.307, 1.125, 2.56], [3.676, 10.068, 2.23], [6.239, 7.146, 0.928], [5.419, 5.902, 8.562], [1.687, 7.026, 6.939], [5.92, 0.815, 9.047], [3.83, 8.92, 5.064], [2.019, 0.544, 1.039], [3.407, 0.041, 9.737], [7.927, 4.771, 4.992], [7.531, 3.101, 8.012]]}}, "structure_relaxed_by_dft": {"cubic_cell_side_angstrom": 11.105, "positions_angstrom": {"Ge": [[2.778, 3.634, 3.732], [9.248, 5.235, 3.948], [7.241, 0.608, 3.873], [4.613, 7.094, 4.408], [2.259, 6.425, 2.012], [0.437, 0.509, 1.806], [1.659, 6.162, 8.456], [4.536, 1.39, 9.879], [4.144, 9.758, 6.547]], "In": [[4.045, 1.079, 2.274], [2.137, 9.249, 3.508], [4.173, 4.903, 7.161], [10.344, 10.037, 9.968], [0.985, 2.975, 8.78], [3.514, 3.762, 11.098], [1.283, 6.069, 5.051], [5.621, 9.142, 1.739], [4.749, 6.772, 10.342], [0.643, 8.817, 6.569], [6.589, 7.24, 7.354], [8.383, 7.209, 1.011], [6.382, 1.56, 7.063], [1.702, 0.021, 8.515], [3.354, 2.022, 5.975], [7.873, 8.393, 4.04], [9.056, 4.058, 6.707], [0.087, 1.299, 5.173], [5.736, 5.319, 1.762], [8.251, 10.841, 0.999], [7.223, 4.455, 9.589], [9.198, 7.032, 9.053], [6.333, 9.885, 9.564], [0.748, 7.476, 10.835], [6.111, 3.712, 4.451], [8.563, 2.976, 1.589], [0.613, 3.872, 1.451], [8.954, 1.712, 9.047], [2.842, 9.83, 0.208], [8.882, 9.966, 6.664]], "O": [[4.98, 6.581, 6.053], [6.963, 1.872, 5.03], [1.736, 1.705, 7.233], [0.757, 10.996, 3.466], [8.131, 0.516, 7.467], [8.002, 8.145, 6.077], [10.861, 10.682, 6.27], [5.353, 9.116, 7.625], [0.081, 6.24, 9.174], [5.07, 3.209, 6.409], [7.89, 9.037, 2.01], [2.453, 9.823, 7.115], [11.081, 0.877, 9.311], [4.304, 2.563, 3.88], [0.773, 5.938, 1.1], [0.755, 8.118, 4.614], [3.616, 5.781, 1.081], [1.262, 9.395, 9.939], [3.871, 2.829, 9.138], [4.592, 0.367, 6.314], [8.151, 5.716, 7.829], [4.635, 1.923, 0.458], [6.849, 3.757, 2.457], [5.861, 7.983, 3.555], [8.474, 10.889, 10.021], [2.231, 4.589, 7.981], [5.462, 4.667, 10.864], [6.243, 10.633, 0.421], [10.404, 10.544, 1.003], [9.811, 2.718, 5.288], [10.748, 2.081, 1.723], [9.81, 4.371, 2.517], [2.643, 6.815, 9.747], [10.155, 3.365, 8.351], [1.884, 8.173, 1.483], [7.332, 8.132, 9.15], [3.012, 7.144, 3.539], [9.85, 8.115, 10.857], [1.614, 5.03, 3.191], [10.392, 5.523, 5.267], [10.155, 8.797, 8.048], [8.477, 5.723, 10.697], [8.746, 6.728, 3.099], [1.854, 2.248, 4.47], [2.865, 4.571, 5.34], [5.778, 0.045, 3.121], [1.486, 3.628, 10.653], [8.173, 2.773, 10.71], [4.572, 8.782, 10.76], [8.144, 10.414, 4.637], [4.958, 5.392, 3.699], [2.698, 3.147, 1.979], [8.296, 1.13, 2.541], [3.677, 10.025, 2.228], [6.22, 7.134, 0.92], [5.398, 5.871, 8.55], [1.704, 7.011, 6.92], [5.917, 0.796, 9.004], [3.839, 8.888, 5.041], [2.019, 0.537, 1.048], [3.397, 0.059, 9.715], [7.869, 4.785, 4.985], [7.488, 3.099, 7.991]]}}, "run_times": ["melt and quench on the learned potential PET-MAD-S 1.6 (with VASP's single points, to correct its pressure), 6 runs (97 to 102 atoms): 4,016 to 4,612 s each on 16 vCPUs (AMD EPYC, Intel Xeon).", "r²SCAN+rVV10 relaxation in VASP, 6 runs (97 to 102 atoms): 833 to 3,233 s each on 16 vCPUs (AMD EPYC).", "r²SCAN response to a field in VASP, 4 runs (97 to 102 atoms): 1,201 to 2,469 s each on 16 vCPUs (AMD EPYC, Intel Xeon).", "r²SCAN+rVV10 force constants in VASP, 4 runs (97 to 102 atoms): 1,560 to 2,314 s each on 16 vCPUs (AMD EPYC, Intel Xeon).", "r²SCAN+rVV10 elastic constants in VASP, 6 runs (97 to 102 atoms): 2,520 to 4,683 s each on 16 vCPUs (AMD EPYC).", "HSE06 levels in VASP, 4 runs (97 to 102 atoms): 306 to 429 s each on 16 vCPUs (AMD EPYC).", "r²SCAN optical spectrum in VASP, 4 runs (97 to 102 atoms): 1,241 to 2,185 s each on 16 vCPUs (AMD EPYC, Intel Xeon)."]}